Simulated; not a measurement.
{"material": "ZrB12", "space_group": "Fm-3m (225)", "method": "Plane-wave PAW DFT in our DFT code, on a perfect, fully ordered crystal, which may really be disordered, or stable only at another pressure or temperature. The main method, r²SCAN, relaxed it at 0 K within its space group, and searched its primitive cell for a lower electronic or magnetic state. Its Fermi surface is in r²SCAN, PBEsol, LAK (the meta-GGA of Lebeda, Aschebrock and Kümmel), HSE06 and r²SCAN with spin–orbit coupling, all from that structure and any moments, with no further search. Spin–orbit coupling is left out unless it's named. The interpolated bands were cut into sheets at a row of energies, for a thermal mean at 295 K, and Chambers's formula was summed over the electrons' semiclassical orbits on them, without magnetic breakdown. Except in any section on phonons, the scattering isn't calculated. Every state is assumed to have either the same mean free path λ or the same relaxation time, whose size then cancels from the weak-field Hall coefficient.", "definitions": "The Hall tensor R is that of E = (R B) × J, and is negative for electrons. Its mean is a third of its trace. The Hall density is 1/|eR|, from that mean, and counts the carriers only for a single round pocket. ρλ is the resistivity times an equal path, and its mean is that of the mean conductivity. The Hall mobility is the size of the mean R over the mean resistivity, so in an anisotropic metal it mixes directions. It's left out where the anisotropy is extreme, or puts it above the mobility for every choice of axes. The ballistic conductance is per area of the named plane. x lies along a, y in the plane of a and b, and z at right angles to both.", "tests": "Our tests, as shares of a Hall tensor's largest component (or of 0.5e-10 m³/C, if that is more), for assumed scattering: in the main method, finer meshes and sheets moved about 4,000 metals' tensors at 0 K by a median 0.3%, about one in 100 by over 10%, and the worst by 56%. Our own sum over the triangles stands in for the orbits where the usual sheets failed, where ρλ differs over tenfold between directions, or where the tensors at 0 and 295 K lie very far apart. In PBEsol, VASP with BoltzTraP2 repeated 131 cells of up to 8 atoms within a median 2.5% for equal paths and 5% for equal times, though a tenth were over about 20% off, and the worst 73%. The finer settings moved the mean transverse magnetoresistance at 100 T nm by a median 0.3% of itself and up to 20%, where it's over 0.001%. HSE06's k-mesh is twice as coarse as the others', and neither it nor the phonons' meshes were tested.", "lab_check": "Our Hall coefficients missed their lab check, which was fixed beforehand for equal paths. In 15 nonmagnetic compounds at room temperature, two of them silicides and none an aluminide, the main method's differed from the measured ones by a median 59%, with one sign wrong, and 5 of 14 elements' signs were wrong too. For equal times the compounds' differed by 57%, with no sign wrong. With the phonons' own scattering they differed by 39%, with no sign wrong, in the 14 that gave a value. Most of the measurements are of films or were read off figures, and three doubtful ones were left out. Other studies of three of our worst misses, which we looked for only afterwards, differ from those used by up to tenfold and lie nearer to ours, so these figures may overstate our errors up to twofold.", "series": ["Crystals in Fm-3m with 12 B and 1 X in the primitive cell: Hall coefficients"], "doubts": ["Some of these results are doubtful; see the notes after them."], "with_the_phonons'_scattering": "Its phonons weren't calculated, so its stability is unchecked too.", "Hall_coefficient_at_295_K_for_assumed_scattering_1e-10_m3_C": {"r²SCAN": {"equal_mean_free_paths": -2.3, "equal_relaxation_times": -2.43}, "PBEsol": {"equal_mean_free_paths": -2.3, "equal_relaxation_times": -2.44}, "LAK": {"equal_mean_free_paths": -2.3, "equal_relaxation_times": -2.42}, "HSE06": {"equal_mean_free_paths": -2.3, "equal_relaxation_times": -2.42}, "r²SCAN with spin–orbit coupling": {"equal_mean_free_paths": -2.3, "equal_relaxation_times": -2.43}}, "its_mean_for_equal_paths": {"sign": "All 5 methods with a value have it negative, though they share that assumption.", "range_across_methods_1e-10_m3_C": 0.0, "as_percent_of_their_mean_size": 0.0}, "from_that_mean": {"r²SCAN": {"sign": "as of electrons", "Hall_density_1e22_per_cm3": 2.72, "Hall_density_per_atom": 0.211, "Hall_mobility_for_each_nm_of_path_cm2_V_s": 1.75}, "PBEsol": {"sign": "as of electrons", "Hall_density_1e22_per_cm3": 2.71, "Hall_density_per_atom": 0.211, "Hall_mobility_for_each_nm_of_path_cm2_V_s": 1.76}, "LAK": {"sign": "as of electrons", "Hall_density_1e22_per_cm3": 2.72, "Hall_density_per_atom": 0.211, "Hall_mobility_for_each_nm_of_path_cm2_V_s": 1.74}, "HSE06": {"sign": "as of electrons", "Hall_density_1e22_per_cm3": 2.72, "Hall_density_per_atom": 0.211, "Hall_mobility_for_each_nm_of_path_cm2_V_s": 1.75}, "r²SCAN with spin–orbit coupling": {"sign": "as of electrons", "Hall_density_1e22_per_cm3": 2.72, "Hall_density_per_atom": 0.211, "Hall_mobility_for_each_nm_of_path_cm2_V_s": 1.75}}, "by_band_in_r²SCAN_for_equal_paths": {"about": "The bands near the Fermi level, upwards in energy, but for those with next to no part. Two that a screw axis sticks together on a face of the zone count as one.", "bands": [{"percent_of_the_conductivity": 41.5, "part_of_the_mean_Hall_coefficient_1e-10_m3_C": 0.542}, {"percent_of_the_conductivity": 58.5, "part_of_the_mean_Hall_coefficient_1e-10_m3_C": -2.84}]}, "magnetoresistance": {"about": "The rise of the resistivity in a field, in % and to no finer than 0.001, for equal paths. It depends only on the field times the path. A mean is over fields and currents along x, y and z. These values have no lab check.", "transverse_mean": {"r²SCAN": {"100 T nm": 0.27, "1000 T nm": 12.0}, "PBEsol": {"100 T nm": 0.27, "1000 T nm": 12.0}, "LAK": {"100 T nm": 0.26, "1000 T nm": 12.0}, "HSE06": {"100 T nm": 0.26, "1000 T nm": 12.0}, "r²SCAN with spin–orbit coupling": {"100 T nm": 0.26, "1000 T nm": 12.0}}, "longitudinal_mean": {"r²SCAN": {"100 T nm": 0.13, "1000 T nm": 5.4}, "PBEsol": {"100 T nm": 0.13, "1000 T nm": 5.2}, "LAK": {"100 T nm": 0.13, "1000 T nm": 5.5}, "HSE06": {"100 T nm": 0.13, "1000 T nm": 5.5}, "r²SCAN with spin–orbit coupling": {"100 T nm": 0.13, "1000 T nm": 5.3}}}, "Fermi_surface": {"r²SCAN": {"rho_lambda_1e-16_ohm_m2": 13.1, "mean_speed_1e5_m_s": 11.8, "ballistic_conductance_1e15_S_m2": {"(001)": 0.505, "(110)": 0.578, "(111)": 0.598}}, "PBEsol": {"rho_lambda_1e-16_ohm_m2": 13.1, "mean_speed_1e5_m_s": 11.2, "ballistic_conductance_1e15_S_m2": {"(001)": 0.505, "(110)": 0.58, "(111)": 0.601}}, "LAK": {"rho_lambda_1e-16_ohm_m2": 13.2, "mean_speed_1e5_m_s": 11.9, "ballistic_conductance_1e15_S_m2": {"(001)": 0.505, "(110)": 0.577, "(111)": 0.595}}, "HSE06": {"rho_lambda_1e-16_ohm_m2": 13.1, "mean_speed_1e5_m_s": 13.0, "ballistic_conductance_1e15_S_m2": {"(001)": 0.506, "(110)": 0.578, "(111)": 0.595}}, "r²SCAN with spin–orbit coupling": {"rho_lambda_1e-16_ohm_m2": 13.1, "mean_speed_1e5_m_s": 11.8, "ballistic_conductance_1e15_S_m2": {"(001)": 0.505, "(110)": 0.578, "(111)": 0.598}}}, "at_0_K": {"Hall_coefficient_1e-10_m3_C": {"r²SCAN": {"equal_mean_free_paths": -2.3, "equal_relaxation_times": -2.43}}, "largest_change_of_a_component_with_finer_meshes_and_sheets_in_r²SCAN": {"equal_mean_free_paths": {"1e-10_m3_C": 0.002, "percent_of_the_largest_component": 0.1}, "equal_relaxation_times": {"1e-10_m3_C": 0.001, "percent_of_the_largest_component": 0.1}}}, "copper_calculated_likewise": {"Hall_coefficient_at_295_K_1e-10_m3_C": {"with_the_phonons'_scattering": {"r²SCAN": -0.399, "PBEsol": -0.389, "RPBE": -0.477}, "equal_mean_free_paths": {"r²SCAN": -0.357, "PBEsol": -0.358, "LAK": -0.35, "HSE06": -0.375}, "equal_relaxation_times": {"r²SCAN": -0.452, "PBEsol": -0.453, "LAK": -0.444, "HSE06": -0.472}}, "transverse_magnetoresistance_at_100_T_nm_percent": {"r²SCAN": 0.027, "PBEsol": 0.027, "LAK": 0.027, "HSE06": 0.028}}, "structure_in_r²SCAN": {"conventional_cell": {"lengths_A": [7.3921, 7.3921, 7.3921], "angles_deg": [90.0, 90.0, 90.0]}, "primitive_vectors_A": [[0.0, 3.696, 3.696], [3.696, 0.0, 3.696], [3.696, 3.696, 0.0]], "fractional_sites": [["Zr", 0.0, 0.0, 0.0], ["B", 0.8393, 0.5, 0.5], ["B", 0.5, 0.8393, 0.1607], ["B", 0.5, 0.1607, 0.8393], ["B", 0.1607, 0.5, 0.5], ["B", 0.5, 0.8393, 0.5], ["B", 0.1607, 0.5, 0.8393], ["B", 0.8393, 0.5, 0.1607], ["B", 0.5, 0.1607, 0.5], ["B", 0.5, 0.5, 0.8393], ["B", 0.8393, 0.1607, 0.5], ["B", 0.1607, 0.8393, 0.5], ["B", 0.5, 0.5, 0.1607]]}, "notes_on_the_results": {"doubts": ["In HSE06 the program warned of a possible lower state, with a gap or unpaired spins, though true metals can get that warning too. None was searched for."]}, "run_times": ["r²SCAN relaxation of the crystal, with a search for lower electronic states, in our DFT code (13 atoms): 46 s on 32 vCPUs (AMD EPYC 9755).", "r²SCAN Fermi sheets at 295 K, with their orbits in a magnetic field, in our DFT code (13 atoms): 130 s on 16 vCPUs (Intel Xeon).", "r²SCAN Fermi sheets at 0 K, with their orbits in a magnetic field, in our DFT code, 2 runs (13 atoms): 12 to 40 s each on 16 vCPUs (AMD EPYC 9R45, Intel Xeon).", "PBEsol Fermi sheets at 295 K, with their orbits in a magnetic field, in our DFT code (13 atoms): 184 s on 16 vCPUs (Intel Xeon).", "LAK Fermi sheets at 295 K, with their orbits in a magnetic field, in our DFT code (13 atoms): 116 s on 16 vCPUs (Intel Xeon).", "HSE06 Fermi sheets at 295 K, with their orbits in a magnetic field, in our DFT code (13 atoms): 52 s on 16 vCPUs (AMD EPYC).", "r²SCAN with spin–orbit coupling Fermi sheets at 295 K, with their orbits in a magnetic field, in our DFT code (13 atoms): 192 s on 16 vCPUs (Intel Xeon)."]}